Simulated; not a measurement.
{"formula": "Hf3Zr2Ge3", "space_group": "P6_3/mcm", "property": "orbital make-up of the electronic states", "method": {"name": "r²SCAN, with Löwdin's projections of the states", "program": "our DFT code", "known_error": "In our tests on 61 crystals, our DFT code and VASP agreed within 0.05 eV on a centre and 1 point on a share nine times in ten, but another choice of orbitals often changes a share by 10 to 60% of itself, and typically moves a centre by 0.1 eV, or by 0.3 for an early metal's d and 0.7 for a metal's p."}, "notes": ["Our DFT code projects the states on free atoms' orbitals, made orthogonal by Löwdin's method, and our own script averages over energy, so counts and shares are approximate.", "A shell's centre is the mean energy of the middle 80% of its filled states, over all its element's atoms, and its marks are the means around their 10% and 90% points. Its count includes its share of the bonds, so a formally empty shell has one too.", "Energies are from the Fermi level, and states are counted down to −17 eV. A shell may have gaps between its marks, so its centre is a mean and needn't be a level. Weight in a distant band can pull a mark far out, and the centre too.", "Densities of states are of both spins, and are converged to about 5%, except beside narrow peaks and in dips. Those at the Fermi level are averaged over about 0.1 eV, so beside a steep edge they take in its tail.", "The rest of the states lies in shells that aren't named, such as most elements' outer s, or in no orbital, as between the atoms. Most metals' empty p shells aren't projected on, so their neighbours' counts and shares take in part of that weight.", "These states are calculated without spin–orbit coupling, which would split Hf 5d."], "values": {"filled_shells": {"Hf 5d": {"electrons_per_atom": 3.0, "centre_eV": -2.14, "lower_mark_eV": -6.2, "upper_mark_eV": -0.6}, "Zr 4d": {"electrons_per_atom": 3.2, "centre_eV": -2.11, "lower_mark_eV": -6.2, "upper_mark_eV": -0.4}, "Ge 4s": {"electrons_per_atom": 1.3, "centre_eV": -9.27, "lower_mark_eV": -10.3, "upper_mark_eV": -6.5}, "Ge 4p": {"electrons_per_atom": 3.1, "centre_eV": -3.14, "lower_mark_eV": -5.1, "upper_mark_eV": -1.6}}, "states_at_the_fermi_level_per_eV_per_atom": 0.41, "mean_states_per_eV_per_atom_in_ranges_from_the_fermi_level": {"−1.5 to 0 eV": 0.62, "−0.3 to 0 eV": 0.4, "0 to 0.3 eV": 0.46, "0 to 1.5 eV": 0.59}, "shares_at_the_fermi_level_percent": {"Hf 5d": 46, "Zr 4d": 41, "Ge 4p": 7, "Ge 4s": 1, "the rest": 5}, "states_at_the_fermi_level_per_eV_per_atom_of_its_element": {"Hf 5d": 0.5, "Zr 4d": 0.67, "Ge 4s": 0.006, "Ge 4p": 0.074}}, "structure": {"cell": {"a": 8.009, "c": 5.561}, "sites": [["Hf", "6g", 0.2531, 0, 0.25], ["Zr", "4d", "1/3", "2/3", 0], ["Ge", "6g", 0.6131, 0, 0.25]], "relaxed_in": "r²SCAN", "starting_structure": "a calculated one, made by putting other elements into a structure from the Materials Project or the Crystallography Open Database and relaxing it with the learned potential PET-OMat"}, "ground_state": {"method": "r²SCAN", "program": "our DFT code", "energy_above_hull_meV_per_atom": 27, "magnetic_order": "none"}, "notes_on_the_results": {"notes": ["Within 1.5 eV of the Fermi level the density of states, per eV and atom and averaged over about 0.1 eV, is highest (1.10) at +0.75 eV. It stays above half of that from +0.43 to +0.93 eV. Within 1.5 eV of the Fermi level it is lowest (0.39) at +1.20 eV."]}, "run_times": {"this_property": ["Our DFT code, r²SCAN single point with density of states (16 atoms, 175 k-points, 1,200-point k-mesh for the density of states): 70 s on 16 vCPUs (Intel Xeon)."]}}